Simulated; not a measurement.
{"formula": "BaYAuSi3", "space_group": "Fmmm", "property": "electric field gradients and quadrupole couplings", "method": {"name": "r²SCAN", "program": "dft", "known_error": "These runs use's own PAW data, which differ from the ground state's."}, "notes": ["The gradients are for atoms at rest. Vzz is the tensor's principal value of largest size. A coupling is the size of eQVzz/h, for the isotope's tabulated quadrupole moment Q (Stone, IAEA, INDC(NDS)-0833, 2021). A site's number counts its element's sites in the structure's order.", "Spin–orbit coupling is left out, which can move the gradients at and beside Au. In our tests it moved some heavy elements' by next to nothing, and Bi's in Bi₂Se₃ by over half."], "caution": "Some of these results are doubtful; see the notes after them.", "structure": {"cell": {"a": 8.347, "b": 9.16, "c": 14.438}, "sites": [["Ba", "8h", 0, 0.2496, 0], ["Y", "8f", 0.25, 0.25, 0.25], ["Au", "8i", 0, 0, 0.3285], ["Si", "8i", 0, 0, 0.1653], ["Si", "16n", 0.2466, 0, 0.0863]], "relaxed_in": "r²SCAN", "starting_structure": "a calculated one from the Open Quantum Materials Database"}, "values": {"sites": {"Ba": {"Vzz_1e21_V_per_m2": 1.9, "asymmetry": 0.3, "isotope": "137Ba", "quadrupole_coupling_size_MHz": 10.8, "highest_NQR_line_MHz": 5.49}, "Y": {"Vzz_1e21_V_per_m2": -1.02, "asymmetry": 0.48}, "Au": {"Vzz_1e21_V_per_m2": 20.6, "asymmetry": 0.16, "Vzz_axis": "along b", "isotope": "197Au", "quadrupole_coupling_size_MHz": 273, "highest_NQR_line_MHz": 137}, "Si1": {"Vzz_1e21_V_per_m2": -1.68, "asymmetry": 0.48}, "Si2": {"Vzz_1e21_V_per_m2": 2.81, "asymmetry": 0.58}}}, "ground_state": {"method": "r²SCAN", "program": "dft", "energy_above_hull_meV_per_atom": 101, "magnetic_order": "none"}, "notes_on_the_results": {"notes": ["By Löwdin's projections in the DFT code, Au's d orbitals hold 9.54 electrons, and dxy + dx²−y² − (dxz + dyz)/2 − dz² is −0.09, with z along the axis of Vzz. These counts move charge from anions to cations, so they compare only between sites with like neighbours, and to about 0.03 electron. A positive imbalance makes Vzz more positive, but uneven p orbitals, which aren't counted, often outweigh it.", "The gradient at Au is less sure than the known error says. Those of linear gold(I) were 11 to 38% too small, and those of square-planar gold(III) up to 1.9 mm/s off, most of all where the measured one is near zero.", "At Ba, Y, Si1 and Si2, a coarser mesh of k-points may change the gradient by up to a quarter, or by 0.04 × 10²¹ V/m² where it is small."]}, "run_times": {"this_property": ["r²SCAN single point with electric field gradients (12 atoms, 720 k-points): 39 s on 4 vCPUs (Intel Xeon).", "r²SCAN single point with electric field gradients on a coarser k-mesh as a check (12 atoms, 360 k-points): 43 s on 4 vCPUs (Intel Xeon).", "r²SCAN single point (12 atoms, 360 k-points): 6 s on 16 vCPUs (AMD EPYC).", "Together these used 7.1 vCPU-minutes."]}}